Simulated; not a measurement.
{"formula": "Y2MgHfO6", "space_group": "R3", "property": "elastic stiffness", "method": {"name": "r²SCAN, from the stresses under strains of about 1% with the atoms relaxed, at 0 K", "program": "dft", "known_error": "In our tests of r²SCAN on semiconductors and insulators without moments, the bulk modulus was typically 6% from the measured one (167 crystals), and the shear modulus 4%, mostly too high (57)."}, "notes": ["The constants are the independent ones, in Voigt's notation, with x along a and y in the plane of a and b.", "The first three moduli are a polycrystal's, as Hill's means of Reuss's and Voigt's bounds, and they give the sound speeds and the Debye temperature. The hydrostatic bulk modulus is a single crystal's, in the limit of zero pressure. The minimum conductivity is Cahill's estimate of what vibrations alone would carry in the same solid fully disordered, at high temperature, and isn't the crystal's.", "An elastically stable crystal can still have unstable vibrations.", "The values leave out spin–orbit coupling.", "The remaining notes are on the crystal's structure and ground state.", "The gap in r²SCAN is typically 20 to 30% too narrow, by our tests."], "values": {"bulk_modulus_GPa": 138, "shear_modulus_GPa": 72.8, "young_modulus_GPa": 186, "poisson_ratio": 0.28, "elastically_stable": true, "elastic_constants_GPa": {"C11": 283, "C12": 132, "C13": 74.7, "C33": 172, "C44": 72.0, "C14": 10.5, "C15": 4.6}, "density_g_per_cm3": 6.24, "hydrostatic_bulk_modulus_GPa": 131, "bulk_modulus_bounds_GPa": [131, 145], "shear_modulus_bounds_GPa": [71.3, 74.2], "universal_anisotropy_index": 0.31, "bulk_over_shear_modulus": 1.89, "young_moduli_along_x_y_z_GPa": [207, 207, 145], "linear_compressibilities_along_x_y_z_per_TPa": [1.61, 1.61, 4.41], "longitudinal_sound_speed_km_per_s": 6.14, "transverse_sound_speed_km_per_s": 3.42, "mean_sound_speed_km_per_s": 3.8, "debye_temperature_K": 486, "minimum_lattice_thermal_conductivity_W_per_m_K": 1.3}, "structure": {"cell": {"a": 5.545, "c": 14.296}, "sites": [["Y", "3a", 0, 0, 0], ["Y", "3a", 0, 0, 0.4987], ["Mg", "3a", 0, 0, 0.7194], ["Hf", "3a", 0, 0, 0.2182], ["O", "9b", 0.0606, 0.3505, 0.2851], ["O", "9b", 0.0621, 0.7025, 0.7861]], "relaxed_in": "r²SCAN", "starting_structure": "a calculated one from the Alexandria database"}, "ground_state": {"method": "r²SCAN", "program": "dft", "energy_above_hull_meV_per_atom": 66, "magnetic_order": "none"}, "run_times": {"this_property": ["r²SCAN relaxation in a fixed cell for the elastic constants, 5 runs (10 atoms, 162 k-points): from 5 s (3 steps) to 40 s (4 steps) on 16 vCPUs, summing to 2.1 min."]}}